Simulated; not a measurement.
{"formula": "Ni2Ge(BO3)2", "space_group": "R-3", "property": "relaxed structure and formation energy", "method": {"name": "r²SCAN+U+rVV10 (U = 2.4 eV on Ni)", "program": "dft", "known_error": "On oxides and halides with a U in our tests, it missed measured formation enthalpies by 0.03 eV per atom and volumes by 2% on average. Its competing phases and elements may have used one too. Put on one zero, their energies agreed within 0.13 meV per atom in nine of ten, but about one magnetic run in fifty ended in another state."}, "notes": ["A learned potential took the relaxation's first steps, and DFT finished it. No distortion of lower symmetry was looked for, except any that an order of spins or orbitals brings, so the crystal may be unstable against one.", "The hull is built from a list of measured and predicted phases of these elements, in the same method. Most of those were relaxed by a learned potential and then loosely by DFT, which in a few left the potential's cell as it was.", "The energies of the metals with a U, and of O₂, F₂ and Cl₂, each have a shift that is fitted to measured formation enthalpies.", "Our list of phases has no other structure of this formula, so none was compared.", "In our tests on oxides of divalent Mn or Ni, the gap in r²SCAN with a U was mostly too narrow, by up to 1.8 eV.", "r²SCAN+U+rVV10 can choose the wrong magnetic order, or give one to a crystal that really has none."], "caution": "Some of these results are doubtful; see the notes after them.", "values": {"formation_energy_eV_per_atom": -1.736, "energy_above_hull_meV_per_atom": 237, "band_gap_eV": 2.97, "gap_is_direct": false, "least_direct_gap_eV": 3.0, "density_g_per_cm3": 4.59, "volume_Å3_per_atom": 10.11, "magnetic_order": "antiferromagnetic", "kind_of_order_is_decided_in_this_method": true, "net_moment_μB_per_formula_unit": 0.0, "dimensions_of_bonding": 3, "is_polar": false, "nearest_neighbours_Å": {"B–O": 1.39, "Ni–O": 2.04, "Ge–O": 2.32}, "neighbours": {"Ni": "6 O (3 at 2.04 and 3 at 2.14 Å) and 3 Ni at 2.75 Å [NiO₆ octahedron, angles 84 to 98°]", "Ge": "6 O at 2.32 Å [GeO₆ octahedron, angles 76 to 104°]", "B": "3 O at 1.39 Å", "O": "1 B at 1.39 Å, 2 Ni at 2.04 and 2.14 Å and 1 Ge at 2.32 Å"}, "shortest_distances_of_other_pairs_Å": {"Ni–Ge": 3.0}, "lowest_mixture_of_other_formulas": [{"formula": "NiGe(BO3)2", "space_group": "R-3", "share_of_atoms": 0.909, "formation_energy_eV_per_atom": -2.171, "structure_is_from": "OQMD"}, {"formula": "Ni", "share_of_atoms": 0.091}], "energy_above_that_mixture_meV_per_atom": 237}, "structure": {"cell": {"a": 4.733, "c": 17.19}, "sites": [["Ni", "6c", 0, 0, 0.1744], ["Ge", "3a", 0, 0, 0], ["B", "6c", 0, 0, 0.4272], ["O", "18f", 0.0104, 0.2978, 0.5714]], "relaxed_in": "r²SCAN+U+rVV10 (U = 2.4 eV on Ni)", "before_relaxation": {"source": "a calculated one from the Alexandria database", "space_group": "P-3", "cell": {"a": 5.048, "c": 5.941}, "sites": [["Ni", "2d", "1/3", "2/3", 0.3312], ["Ge", "1a", 0, 0, 0], ["B", "2d", "1/3", "2/3", 0.7621], ["O", "6g", 0.0576, 0.3935, 0.7572]]}}, "notes_on_the_results": {"notes": ["The crystal's relaxation began in space group P-3 with 11 atoms in the primitive cell, and didn't keep that symmetry.", "Through its 6 O, Ni shares a face with 1 Ge, edges with 3 Ni, and corners with 3 Ge and 6 B. Through its 6 O, Ge shares faces with 2 Ni, and corners with 6 Ni and 6 B. Through its 3 O, B shares corners with 6 Ni and 3 Ge.", "The formation energy is relative to Ni's fitted energy, diamond Ge, α-rhombohedral B and O₂'s fitted energy.", "The lowest calculated mixture of competing phases rests on the fitted energy of Ni, with which that metal's compounds are usually off by 0.1 eV for each of its atoms, and seldom by over 0.3. Alloys and other metal-rich compounds of Ni are left out in r²SCAN+U+rVV10, and one of them might lower the mixture.", "Occupations of the d shells' natural orbitals, out of 1 for each spin, with U = 2.4 eV on Ni: Ni, majority 1.00 × 3, 0.99 × 2 and minority 1.00 × 3, 0.14 × 2.", "The band gap is indirect, from a point near k = (0.23, 0.43, 0.63) to a point near k = (0.57, −0.22, 0.71). The least direct gap lies at a point near k = (0.27, 0.37, 0.86). Here k is in the reciprocal axes of the conventional cell."]}, "run_times": {"relaxation_and_ground_state": ["The learned potential PET-OMat, first guess at the structure, which DFT may not use (11 atoms): 12 s on 4 vCPUs (Intel Xeon).", "r²SCAN+U+rVV10 single point, 6 runs (11 atoms): from 6 s (81 k-points, light settings) to 10 s (81 k-points, spin-polarised, light settings) on 4 vCPUs (AMD EPYC), summing to 47 s.", "r²SCAN+U+rVV10 single point, 19 runs (spin-polarised): from 4 s (22 atoms, 50 k-points, light settings) to 29 s (11 atoms, 360 k-points) on 16 vCPUs, summing to 4.3 min.", "r²SCAN+U+rVV10 relaxation, 9 runs (spin-polarised): from 10 s (22 atoms, 50 k-points, 2 steps) to 3.1 min (22 atoms, 256 k-points, 18 steps) on 16 vCPUs (AMD EPYC), summing to 8.4 min.", "r²SCAN+U+rVV10 single point with band energies, 3 runs (11 atoms, 360 k-points, spin-polarised): from 19 s (bands at 15 k-points) to 48 s (bands at 321 k-points) on 16 vCPUs (AMD EPYC), summing to 95 s.", "Together these used 3.9 vCPU-hours."]}}